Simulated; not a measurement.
{"material": "amorphous Zn₀.₉Al₀.₁O₁.₀₅ on 4H-SiC", "family": "amorphous insulators on GaN and silicon carbide", "design": {"channel": "4H-SiC", "host": "Zn", "guest": "Al", "share": 0.1, "nitrogen": 0}, "what": "one cell of amorphous Zn₀.₉Al₀.₁O₁.₀₅", "formula": "Al6Zn58O67", "method": "Quenched from the melt with the learned potential PET-MAD, which also gave the vibrations, and relaxed with its cell in r²SCAN (our DFT code). The gap with vibrations is from one snapshot, so its difference from the gap at rest is noisy. A gap is at Γ. It passes over one filled level for every 20 anions, and up to as many empty ones that are spread over fewer than ten atoms. The optical permittivity is from r²SCAN in VASP.", "check_against_measurements": {"summary": "Barriers for holes were compared with 18 photoemission values from three groups, mostly of simple oxides on GaN. A change of insulator within one group's values was 0.63 eV off, against 1.03 eV for predicting no change, but among the metal oxides alone it was hardly better than predicting no change. Barriers for electrons failed the same check (1.6 eV off, no better than no change), and oxynitrides, the interface's own dipole and the other properties are unchecked.", "properties": {"barrier for holes": {"bar": "missed, with an error in a change of 0.63 eV, where 0.5 was allowed and predicting no change gives 1.03", "least_change_taken_as_resolved": "0.65 eV"}}, "failed": {"barrier for electrons": "an error in a change of 1.63 eV, against a bar of 0.50 and 1.60 for predicting no change"}}, "known_limit": "Against 12 measured cases on GaN and SiC, ten of this method's conduction edges were within about 0.8 eV, as often high as low. MgO's was about 3 eV too low, and that of an oxide of Al and Ti 1.5 eV too high. So a change in the barrier for electrons between insulators was no better than predicting none.", "caveats": ["By our own rule, a cell is partly crystallised if its cations' strongest Bragg peak is over half a perfect crystal's. Glassy ones have 0.15 to 0.4 of it, and some lie between.", "The hybrid's gaps of these glasses can miss those of real films by about 2 eV either way. Silica's is 9.9 eV against a measured 8.9 (Afanas'ev and Stesmans, 2000), and MgO's barriers on GaN are 2.3 eV for holes and 0.1 for electrons, against a measured 1.2 and 2.8 (Supardan and colleagues, 2019)."], "quench_ps": 15.9, "partly_crystallised": false, "density_g_cm3": 5.05, "optical_permittivity_zz": 3.969, "gap_ev": {"r2scan": 1.458, "hse06": 2.68, "dielectric_dependent_pbe0": 3.422, "dielectric_dependent_pbe0_with_vibrations": 3.348}, "cations": {"Al": {"anions_around": 4.0, "median_bond_angstrom": 1.762}, "Zn": {"anions_around": 3.879, "median_bond_angstrom": 1.975}}, "largest_force_left_ev_angstrom": 0.05, "structure_from_learned_potential": {"lattice_angstrom": [[11.835, 0.0, 0.0], [0.0, 11.835, 0.0], [0.0, 0.0, 11.835]], "sites_fractional": [["Zn", 0.3362, 0.0288, 0.3123], ["Zn", 0.7353, 0.4606, 0.8174], ["Zn", 0.3468, 0.4346, 0.9561], ["Zn", 0.0625, 0.4024, 0.2628], ["O", 0.3896, 0.1514, 0.2109], ["O", 0.6259, 0.8351, 0.2696], ["Al", 0.9874, 0.8748, 0.3094], ["O", 0.9777, 0.6474, 0.5896], ["O", 0.2585, 0.6287, 0.2665], ["O", 0.7685, 0.1541, 0.4272], ["Zn", 0.997, 0.2557, 0.6638], ["Zn", 0.768, 0.8888, 0.7538], ["Zn", 0.2376, 0.6462, 0.8767], ["O", 0.6824, 0.4723, 0.2256], ["Zn", 0.1359, 0.9754, 0.0217], ["O", 0.8326, 0.2665, 0.6552], ["Zn", 0.8424, 0.9957, 0.0084], ["Zn", 0.8459, 0.6633, 0.7063], ["O", 0.0872, 0.9141, 0.6744], ["O", 0.8591, 0.4075, 0.4301], ["Zn", 0.0783, 0.7772, 0.5794], ["Zn", 0.7541, 0.7454, 0.2635], ["Zn", 0.7782, 0.2181, 0.8024], ["O", 0.5525, 0.2901, 0.3352], ["Zn", 0.3027, 0.1438, 0.8462], ["Zn", 0.3648, 0.8842, 0.1357], ["Zn", 0.1736, 0.7421, 0.1931], ["O", 0.9548, 0.5123, 0.2073], ["O", 0.2677, 0.297, 0.8995], ["O", 0.6075, 0.6651, 0.0137], ["Zn", 0.832, 0.4098, 0.2575], ["Zn", 0.5879, 0.7826, 0.6519], ["O", 0.864, 0.2722, 0.175], ["O", 0.3917, 0.5926, 0.8666], ["Zn", 0.7278, 0.1772, 0.1443], ["O", 0.0378, 0.1345, 0.7608], ["O", 0.3616, 0.5166, 0.4666], ["O", 0.3301, 0.8801, 0.72], ["O", 0.6255, 0.0728, 0.2451], ["Zn", 0.8784, 0.3245, 0.0159], ["O", 0.608, 0.159, 0.5965], ["O", 0.8061, 0.6856, 0.1213], ["O", 0.1463, 0.5246, 0.7927], ["O", 0.6379, 0.442, 0.5152], ["O", 0.2242, 0.532, 0.0085], ["Zn", 0.4665, 0.1278, 0.0534], ["Zn", 0.6816, 0.5387, 0.3777], ["Zn", 0.0322, 0.5182, 0.6789], ["O", 0.2166, 0.8589, 0.0971], ["O", 0.8538, 0.4996, 0.7118], ["Zn", 0.9744, 0.1321, 0.181], ["Zn", 0.8111, 0.7835, 0.4819], ["Zn", 0.544, 0.0224, 0.5379], ["O", 0.0957, 0.4945, 0.4097], ["Al", 0.5168, 0.1539, 0.2995], ["Al", 0.9966, 0.0308, 0.6623], ["Zn", 0.7748, 0.118, 0.5889], ["O", 0.3773, 0.1348, 0.6792], ["O", 0.3968, 0.4314, 0.2212], ["Zn", 0.6242, 0.9341, 0.1477], ["O", 0.1076, 0.3681, 0.6329], ["Zn", 0.7077, 0.5507, 0.0839], ["O", 0.8294, 0.0466, 0.1628], ["O", 0.0652, 0.8375, 0.4269], ["O", 0.5861, 0.2402, 0.0895], ["Al", 0.9489, 0.6451, 0.1381], ["Zn", 0.357, 0.3759, 0.5388], ["O", 0.0344, 0.0106, 0.2745], ["O", 0.4797, 0.6621, 0.6372], ["O", 0.1885, 0.3469, 0.1763], ["Zn", 0.2189, 0.598, 0.4321], ["Zn", 0.2273, 0.8606, 0.4163], ["O", 0.0475, 0.2562, 0.354], ["Zn", 0.324, 0.1312, 0.5261], ["Zn", 0.0851, 0.0904, 0.4064], ["O", 0.2167, 0.0119, 0.8772], ["O", 0.5939, 0.9134, 0.7618], ["O", 0.8377, 0.7641, 0.8411], ["O", 0.15, 0.7746, 0.8462], ["O", 0.754, 0.4275, 0.9792], ["Zn", 0.7881, 0.4152, 0.5845], ["Zn", 0.5082, 0.2338, 0.7236], ["O", 0.9972, 0.1208, 0.5408], ["Zn", 0.9971, 0.7823, 0.9107], ["O", 0.3916, 0.38, 0.6945], ["Zn", 0.7382, 0.7545, 0.9747], ["Zn", 0.3664, 0.7749, 0.6057], ["O", 0.8373, 0.1648, 0.9391], ["Zn", 0.4404, 0.9927, 0.7434], ["Zn", 0.946, 0.5598, 0.4352], ["Zn", 0.1305, 0.3421, 0.4721], ["O", 0.0836, 0.1342, 0.0555], ["Zn", 0.0668, 0.5068, 0.945], ["O", 0.3591, 0.8649, 0.3038], ["O", 0.7489, 0.771, 0.6245], ["Zn", 0.4161, 0.5647, 0.3102], ["Al", 0.5284, 0.5788, 0.9278], ["O", 0.7005, 0.9159, 0.9979], ["Zn", 0.5157, 0.5583, 0.5191], ["Zn", 0.6319, 0.2744, 0.473], ["Zn", 0.902, 0.2429, 0.4223], ["O", 0.5425, 0.64, 0.3755], ["O", 0.4562, 0.089, 0.4187], ["O", 0.0211, 0.3542, 0.9519], ["Zn", 0.2546, 0.5015, 0.1605], ["Zn", 0.314, 0.2948, 0.2748], ["Zn", 0.4599, 0.5255, 0.7282], ["O", 0.6365, 0.3004, 0.802], ["Zn", 0.0022, 0.1228, 0.9126], ["O", 0.2318, 0.0276, 0.4389], ["O", 0.8093, 0.6451, 0.3896], ["O", 0.8485, 0.0049, 0.6785], ["O", 0.4813, 0.9597, 0.0645], ["O", 0.5021, 0.4491, 0.0028], ["Zn", 0.5634, 0.9598, 0.9173], ["O", 0.4694, 0.1068, 0.8848], ["O", 0.8432, 0.8795, 0.3555], ["O", 0.5073, 0.8683, 0.5284], ["Al", 0.1961, 0.8994, 0.7815], ["O", 0.9836, 0.9422, 0.953], ["O", 0.2823, 0.2734, 0.4414], ["Zn", 0.6084, 0.3317, 0.9577], ["Zn", 0.2246, 0.3823, 0.7592], ["Zn", 0.7693, 0.0239, 0.3203], ["O", 0.2359, 0.7328, 0.5236], ["O", 0.0107, 0.7592, 0.2145], ["Zn", 0.5063, 0.8068, 0.3718], ["Zn", 0.1491, 0.2834, 0.027], ["O", 0.6056, 0.5522, 0.8034], ["O", 0.0045, 0.6444, 0.002], ["Zn", 0.5485, 0.3787, 0.1896]]}, "structure_after_r2scan": {"lattice_angstrom": [[11.969, 0.242, 0.034], [0.242, 11.583, -0.102], [0.034, -0.102, 11.927]], "sites_fractional": [["Zn", 0.337, 0.0289, 0.3134], ["Zn", 0.7444, 0.4679, 0.821], ["Zn", 0.3515, 0.4359, 0.9573], ["Zn", 0.0622, 0.4006, 0.264], ["O", 0.3916, 0.1505, 0.2133], ["O", 0.6338, 0.8436, 0.2839], ["Al", 0.9885, 0.8738, 0.3086], ["O", 0.9794, 0.6515, 0.5896], ["O", 0.2541, 0.63, 0.2677], ["O", 0.7699, 0.162, 0.425], ["Zn", 0.992, 0.2647, 0.6656], ["Zn", 0.7626, 0.895, 0.7532], ["Zn", 0.2381, 0.6483, 0.8784], ["O", 0.6814, 0.4707, 0.2254], ["Zn", 0.137, 0.9709, 0.0207], ["O", 0.8289, 0.2712, 0.6566], ["Zn", 0.8408, 0.9978, 0.0087], ["Zn", 0.8501, 0.6693, 0.7051], ["O", 0.0845, 0.9156, 0.6716], ["O", 0.8613, 0.4106, 0.4313], ["Zn", 0.0806, 0.7789, 0.573], ["Zn", 0.7612, 0.7478, 0.2656], ["Zn", 0.7799, 0.2136, 0.8015], ["O", 0.5428, 0.2946, 0.339], ["Zn", 0.3043, 0.1407, 0.8517], ["Zn", 0.366, 0.8757, 0.1359], ["Zn", 0.1675, 0.7411, 0.1876], ["O", 0.9537, 0.5109, 0.2049], ["O", 0.2702, 0.3001, 0.9003], ["O", 0.607, 0.6703, 0.011], ["Zn", 0.8337, 0.4115, 0.2592], ["Zn", 0.5876, 0.7754, 0.6551], ["O", 0.863, 0.2712, 0.1732], ["O", 0.3931, 0.5965, 0.8671], ["Zn", 0.7288, 0.1778, 0.1458], ["O", 0.0255, 0.1388, 0.7605], ["O", 0.3616, 0.5144, 0.4615], ["O", 0.3261, 0.8808, 0.7221], ["O", 0.6279, 0.0779, 0.2456], ["Zn", 0.8804, 0.3223, 0.0161], ["O", 0.6077, 0.1605, 0.5893], ["O", 0.8031, 0.6851, 0.1209], ["O", 0.1485, 0.5262, 0.792], ["O", 0.6408, 0.4457, 0.5125], ["O", 0.2239, 0.5355, 0.0078], ["Zn", 0.468, 0.1259, 0.0592], ["Zn", 0.6807, 0.5432, 0.3763], ["Zn", 0.0378, 0.5222, 0.6778], ["O", 0.2215, 0.8518, 0.0925], ["O", 0.857, 0.5026, 0.7114], ["Zn", 0.9749, 0.1296, 0.181], ["Zn", 0.8069, 0.7898, 0.4837], ["Zn", 0.5435, 0.0221, 0.5388], ["O", 0.0953, 0.4952, 0.4097], ["Al", 0.5146, 0.1545, 0.3034], ["Al", 0.9895, 0.0341, 0.6615], ["Zn", 0.7726, 0.1237, 0.585], ["O", 0.3822, 0.1321, 0.6792], ["O", 0.3952, 0.4314, 0.2155], ["Zn", 0.6252, 0.9313, 0.1532], ["O", 0.1091, 0.3652, 0.6335], ["Zn", 0.7029, 0.552, 0.0866], ["O", 0.8335, 0.0432, 0.1658], ["O", 0.0731, 0.8262, 0.4169], ["O", 0.5873, 0.2388, 0.087], ["Al", 0.9461, 0.643, 0.133], ["Zn", 0.3595, 0.3731, 0.5346], ["O", 0.0378, 0.0086, 0.2758], ["O", 0.4809, 0.6582, 0.6374], ["O", 0.1895, 0.347, 0.1764], ["Zn", 0.2158, 0.5971, 0.4309], ["Zn", 0.2318, 0.8532, 0.4099], ["O", 0.0488, 0.2549, 0.3547], ["Zn", 0.3245, 0.1264, 0.5285], ["Zn", 0.0872, 0.0879, 0.4079], ["O", 0.2066, 0.0177, 0.8746], ["O", 0.5915, 0.9064, 0.7687], ["O", 0.8367, 0.769, 0.8408], ["O", 0.1471, 0.7776, 0.8449], ["O", 0.7536, 0.4272, 0.9772], ["Zn", 0.7868, 0.4221, 0.5847], ["Zn", 0.5093, 0.2344, 0.717], ["O", 0.9927, 0.1218, 0.5395], ["Zn", 0.9951, 0.7826, 0.9085], ["O", 0.3928, 0.3795, 0.6899], ["Zn", 0.7396, 0.754, 0.9735], ["Zn", 0.3659, 0.7739, 0.6065], ["O", 0.8385, 0.1643, 0.9393], ["Zn", 0.4404, 0.9866, 0.7465], ["Zn", 0.9452, 0.5613, 0.4375], ["Zn", 0.1299, 0.3399, 0.4727], ["O", 0.085, 0.1338, 0.0581], ["Zn", 0.0708, 0.5036, 0.9406], ["O", 0.3623, 0.8608, 0.302], ["O", 0.7463, 0.774, 0.6244], ["Zn", 0.4117, 0.5668, 0.3071], ["Al", 0.5287, 0.5818, 0.9271], ["O", 0.7011, 0.9191, 0.0035], ["Zn", 0.5103, 0.5567, 0.513], ["Zn", 0.6363, 0.2783, 0.4664], ["Zn", 0.9059, 0.2423, 0.4261], ["O", 0.537, 0.6393, 0.3715], ["O", 0.4562, 0.0852, 0.418], ["O", 0.0215, 0.3515, 0.9523], ["Zn", 0.2516, 0.5017, 0.1587], ["Zn", 0.3147, 0.2987, 0.2763], ["Zn", 0.4634, 0.5229, 0.729], ["O", 0.6328, 0.2877, 0.803], ["Zn", 0.0067, 0.122, 0.9138], ["O", 0.2341, 0.024, 0.4402], ["O", 0.8065, 0.6467, 0.3922], ["O", 0.8436, 0.0087, 0.6781], ["O", 0.4828, 0.951, 0.0726], ["O", 0.5041, 0.4528, 0.0027], ["Zn", 0.5609, 0.9514, 0.9249], ["O", 0.4618, 0.0964, 0.8943], ["O", 0.8489, 0.8825, 0.3621], ["O", 0.5064, 0.8668, 0.534], ["Al", 0.1908, 0.9019, 0.779], ["O", 0.9845, 0.9442, 0.9553], ["O", 0.2819, 0.2712, 0.4406], ["Zn", 0.6116, 0.3294, 0.9558], ["Zn", 0.2291, 0.38, 0.7572], ["Zn", 0.7687, 0.0258, 0.3198], ["O", 0.2388, 0.7317, 0.5252], ["O", 0.0063, 0.7591, 0.2071], ["Zn", 0.5086, 0.8097, 0.3748], ["Zn", 0.1506, 0.2823, 0.0281], ["O", 0.6063, 0.55, 0.8035], ["O", 0.9982, 0.6425, 0.997], ["Zn", 0.5492, 0.3781, 0.1904]]}, "run_times": ["r²SCAN and HSE06 on the channel's crystal in our DFT code (8 atoms): 8 s on 16 vCPUs (Intel Xeon).", "melt, quench and vibrations of the glass with PET-MAD, 6 runs (131 atoms): 2,830 to 7,394 s each on 4 vCPUs (AMD EPYC).", "r²SCAN relaxation of the glass in our DFT code, 6 runs (131 atoms): 247 to 919 s each on 16 vCPUs (AMD EPYC).", "levels of the glass in our DFT code, once with HSE06 and twice with dielectric-dependent PBE0, 6 runs (131 atoms): 426 to 666 s each on 16 vCPUs (AMD EPYC).", "melt and quench of the insulator on the channel with PET-MAD, 10 runs (309 atoms): 797 to 2,002 s each on 16 vCPUs (AMD EPYC, Intel Xeon).", "r²SCAN relaxation of the stack in our DFT code, 10 runs (405 atoms): 226 to 1,114 s each on 16 vCPUs (AMD EPYC, Intel Xeon)."]}